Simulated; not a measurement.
{"step": "CoCp2* → Co(Cp)* + (Cp)*", "abbreviations": {"Cp": "cyclopentadienyl, C5H5"}, "face": "CoAl(110)", "about": "Part of a network of reactions for the thermal atomic layer deposition of CoAl on itself. The slab was cut from the crystal at rev-vdW-DF2's lattice (a = 2.839 Å), and is 6.2 Å thick, with its lowest 50% of atoms held and Al and Co outermost. It's the face that NiAl and RhAl have lowest in rev-vdW-DF2, and its surface energy is 5% above that of CoAl's own lowest, (210), at the middle of the film's range of chemical potentials. In rev-vdW-DF2's tests of this slab with Cl, CO and an adatom, a finer k-mesh than the energies' moved an energy of adsorption by up to 0.02 eV (0.8%), a wider cell (where the site was the same) by 0.006 eV (0.3%), and more held layers by 0.04 eV (1.9%), where the percentages are of those energies' mean size. The clean slab has no moment in rev-vdW-DF2, but r²SCAN+rVV10 has a magnetic state that is 41 meV an atom lower, which isn't used.", "method": "Plane-wave PAW DFT in our DFT code. rev-vdW-DF2 made the structures and vibrations, from starts that learned potentials proposed, and r²SCAN+rVV10, optB88-vdW and RPBE are single points on those structures. optB88-vdW is close kin to rev-vdW-DF2, so their agreement shows little, and RPBE has no dispersion, so it binds large fragments too weakly. A star marks what is adsorbed. Each fragment is alone in its cell on a clean face, where a film that grows is crowded and rough. Energies are electronic, with no zero-point energy unless they say so. The slab is Al56Co56, with its lowest 56 atoms held, in a cell of 1.60 nm² by 25 Å, with a dipole correction. Its k-mesh is 2×2 shifted for structures and 2×2 shifted for energies, which are extrapolated from a Gaussian smearing of 0.2 eV. Each energy had a search for lower electronic states. rev-vdW-DF2's also tested for a magnet, and the other methods have spin only where it found one. Wavenumbers are with the slab held still, so by the reduced mass the stretch of a bond to one of its atoms is too low, by up to about half where that atom is much the lighter. Reactants and products are each at their lowest found, and apart, from runs that aren't among those timed here. For a metal complex that any cycle doses, a whole silane, H2, O2, O3 and N2O, that is only among the forms in which it lands from the gas. Free molecules and solids were relaxed in rev-vdW-DF2 too, in cells and meshes of their own, and each method has one cutoff for them and the slab. Atoms count as bonded within 1.22 times the sum of their covalent radii plus 0.1 Å, and hollows of different stacking aren't told apart.", "search": "The learned potential PET-MAD began 32 scans, and refined the lowest, which it also tried at 24 other places. Another learned potential climbed from 32 copies of the lowest tops. DFT tried 4 of the lowest paths, and a lower one may exist. Moves between sites and conformers are taken to be faster than the step. One calculator jumped between all these structures, which is the likely cause of any warning on its trajectory's energy.", "known_errors": ["Against 15 barriers of small molecules on Ru, Rh, Ir and NiAl, derived from measurements (three are those of functionals that match molecular beams, one of them RPBE), the mean absolute error was 0.41 eV (46% of the mean size) in rev-vdW-DF2, 0.50 (55%) in r²SCAN+rVV10, 0.35 (39%) in optB88-vdW and 0.16 (18%) in RPBE. On average rev-vdW-DF2 put the 7 from the gas 0.56 eV (77%) too low, the 5 splittings on the surface 0.29 eV (31%) too low and the 3 recombinations 0.28 eV (22%) too high. In rev-vdW-DF2, 29 differences between them of over 0.2 eV (0.87 on average) were 58% off, and 86% had the right sign. So rev-vdW-DF2 missed our pass mark (0.2 eV and 25%, with differences under 50% off and 85% right in sign). RPBE met it. Trends between faces are barely tested. No measured case had a halogen, a precursor or a large ligand, or was on Mo or a silicide.", "In all 26 whole reactions that were checked against tabulated enthalpies (of metal halides, carbonyls and RuO₄), all four methods put the way from the gaseous precursor to the film too far uphill, by a mean 1.6 to 1.9 eV a molecule (47% to 57% of the mean size). Their spread doesn't show this error, and how it's shared among the steps is unknown.", "A random 162 steps were searched again on PET-MAD alone, about three times as hard and from another seed. In rev-vdW-DF2 its top was over 0.1 eV lower (about 14% of a typical barrier) in 24, and that much higher in 11. Only 10 of the lower ones were converged saddles that lead to the products, and those were at most 0.5 eV lower.", "As a test of the program alone, VASP made r²SCAN+rVV10 single points on the same structures for 1099 steps of smaller fragments without spin. Its barriers differed from our DFT code's by a mean 0.004 eV (0.6% of their mean size), and by at most 0.03."], "outcome": "The top is a saddle that was converged on DFT's forces, with a negative curvature along its mode. DFT relaxations from its two sides gave the structures before and after it. Those could stop at 0.05 eV/Å, so either may be a shelf and no true minimum. It's the highest point of a path of several stages, not all of which DFT followed. The reactants are still whole on both sides of this saddle, so it only changes how they're bound. ", "top_above_the_reactants_eV": {"rev-vdW-DF2": 0.89, "r²SCAN+rVV10": 0.97, "optB88-vdW": 0.9, "RPBE": 0.89, "range": "0.08 eV, 9% of their mean size (0.08 eV without RPBE)"}, "top_above_the_free_molecule_eV": {"rev-vdW-DF2": -0.45, "r²SCAN+rVV10": -0.49, "optB88-vdW": -0.3, "RPBE": 1.01, "range": "1.50 eV, 267% of their mean size (0.19 eV without RPBE)", "signs": "differ, but only by RPBE's"}, "reaction_energy_eV": {"rev-vdW-DF2": -1.5, "r²SCAN+rVV10": -1.45, "optB88-vdW": -1.52, "RPBE": -1.29, "range": "0.23 eV, 16% of their mean size (0.07 eV without RPBE)", "signs": "agree"}, "rates": {"about": "By transition-state theory, at kT/h over the highest in free energy of the top and the two sides, with no tunnelling, diffusion or count of equivalent paths. Where two fragments meet, a constant is per site, and is to be multiplied by both coverages. The adsorbate's atoms vibrate harmonically on a rigid slab, with imaginary modes and those under 50 cm⁻¹ raised to that, which understates the entropy of what is loosely bound.", "°C": [200, 300, 400], "forward": {"rev-vdW-DF2_zero_point_change_to_the_top_eV": -0.02, "rev-vdW-DF2_prefactor_over_the_top_at_300_°C_per_s": "1.8e+12", "log10_rate_constant_per_s": {"rev-vdW-DF2": [2.9, 4.6, 5.7], "r²SCAN+rVV10": [2.1, 3.9, 5.2], "optB88-vdW": [2.8, 4.5, 5.7], "RPBE": [3.0, 4.6, 5.8], "range": [0.9, 0.7, 0.6], "range_without_RPBE": [0.8, 0.7, 0.5]}}, "backward": {"rev-vdW-DF2_zero_point_change_to_the_top_eV": -0.04, "rev-vdW-DF2_prefactor_over_the_top_at_300_°C_per_s": "1.3e+12", "log10_rate_constant_per_s": {"rev-vdW-DF2": [-12.9, -8.6, -5.5], "r²SCAN+rVV10": [-13.2, -8.8, -5.7], "optB88-vdW": [-13.2, -8.8, -5.7], "RPBE": [-10.6, -6.6, -3.9], "range": [2.6, 2.2, 1.8], "range_without_RPBE": [0.3, 0.2, 0.2]}}, "from_the_gas": {"about": "Of an ideal gas that is trapped at every collision, and then either leaves or takes this step, on 15 sites a nm².", "collisions_per_site_and_s_at_10_Pa": [5900.0, 5300.0, 4900.0], "log10_chance_per_collision": {"rev-vdW-DF2": [-1.4, -2.2, -2.8], "r²SCAN+rVV10": [-1.0, -1.9, -2.5], "optB88-vdW": [-3.0, -3.5, -3.9], "RPBE": [-16.9, -15.0, -13.6], "range": [15.9, 13.1, 11.1], "range_without_RPBE": [2.0, 1.6, 1.4]}}}, "in_rev-vdW-DF2": {"apart": {"CoCp2*": "C to 1 Co (×2); H to 1 Co (×2)", "Co(Cp)*": "Co to 2 Al and 2 Co", "(Cp)*": "C to 1 Al; C to 1 Co (×2); C to 1 Al and 1 Co (×2)"}, "along_the_path": {"before": {"eV_against_the_top_on_the_structures_mesh": -0.77, "parting_Co1–C10_Å": 2.04, "bonded": "C to 1 Co (×4)"}, "top": {"eV_against_the_top_on_the_structures_mesh": 0.0, "parting_Co1–C10_Å": 2.02, "bonded": "C to 1 Al and 1 Co (×3); C to 1 Al; C to 1 Co"}, "after": {"eV_against_the_top_on_the_structures_mesh": -0.08, "parting_Co1–C10_Å": 2.04, "bonded": "Co to 1 Al; C to 1 Al and 1 Co; C to 1 Al; H to 1 Al; C to 1 Co (×3)"}}, "at_the_top": {"bonds_to_the_slab_Å": {"C12–Co(s)": [2.01], "C12–Al(s)": [2.52], "C14–Al(s)": [2.29], "C16–Co(s)": [2.15], "C18–Co(s)": [2.12], "C18–Al(s)": [2.55], "C20–Co(s)": [2.06], "C20–Al(s)": [2.52]}, "own_bonds_Å": {"Co1–C2": 2.07, "Co1–C4": 2.08, "C2–C4": 1.43, "Co1–C6": 2.08, "C4–C6": 1.44, "Co1–C8": 2.04, "C6–C8": 1.42, "Co1–C10": 2.02, "C2–C10": 1.43, "C8–C10": 1.44, "Co1–C12": 2.07, "Co1–H13": 1.68, "C12–H13": 1.18, "Co1–C14": 1.97, "C12–C14": 1.5, "C14–C16": 1.48, "C16–C18": 1.43, "C12–C20": 1.46, "C18–C20": 1.5}, "bader_charge_e": -0.78, "bader_charges_e": {"Co1": 0.61, "C2": -0.1, "C4": -0.11, "C6": -0.1, "C8": -0.1, "C10": -0.12, "C12": -0.35, "C14": -0.37, "C16": -0.13, "C18": -0.21, "C20": -0.23}, "work_function_eV": {"clean": 5.01, "with_it": 4.22}, "d_band_centre_of_the_bonded_atoms_when_clean_eV": -0.72, "moment_of_the_cell_μB": 0.42, "largest_move_of_a_slab_atom_Å": 0.2, "wavenumbers_cm-1": "14 43 46 73 89 102 135 199 236 284 332 374 381 383 463 548 565 568 579 659 705 744 781 788 791 802 805 810 818 857 871 875 894 916 940 968 983 995 1030 1037 1038 1093 1104 1203 1229 1241 1265 1324 1328 1330 1394 1407 1459 2243 2657 3038 3057 3076 3127 3130 3140 3143 3152", "structure_Å": "Co1 0.00 0.00 3.09; C2 0.42 -1.92 3.76; H3 0.76 -2.74 3.13; C4 -0.94 -1.59 4.04; H5 -1.81 -2.12 3.67; C6 -0.95 -0.43 4.88; H7 -1.84 0.07 5.26; C8 0.40 -0.01 5.09; H9 0.72 0.85 5.66; C10 1.25 -0.93 4.38; H11 2.34 -0.88 4.32; C12 -0.63 1.43 1.73; H13 -1.31 0.60 2.21; C14 0.82 1.49 2.09; H15 1.57 0.72 1.77; C16 1.21 2.91 2.04; H17 2.12 3.29 2.50; C18 0.02 3.70 1.91; H19 -0.08 4.68 2.38; C20 -1.16 2.79 1.80; H21 -2.06 3.01 2.39; Al(s) 0.98 1.06 -0.16; Co(s) -1.35 1.95 -0.07; Co(s) 0.95 3.59 0.01; Al(s) -1.40 4.44 -0.08"}}, "notes": ["CoCp2* is taken as it lands from the gas, with no full bond from its Co to the slab. A form with one may be much lower, and may be the one in which it lands on another face.", "Whatever has over nine atoms other than H is in a wider cell than the rest. Each energy is taken against its own cell's clean slab.", "In RPBE the reactant lies above the free molecule at this structure, so that method's rates here mean little."], "doubts": ["Some of these results are doubtful; see the notes after them."], "notes_on_the_results": {"doubts": ["CoCp2* had the program's warning on its electronic state: unconfirmed nonmagnetic state.", "Co(Cp)* has a moment, but r²SCAN+rVV10 would make the whole slab a magnet. So that method ran without spin, and its energy includes rev-vdW-DF2's change with spin, of -0.06 eV.", "Co(Cp)* has a moment in RPBE that differs from rev-vdW-DF2's by over 2 μB, so that energy may include the slab's own magnetism.", "On a rigid slab the saddle has no imaginary mode, so its lowest one is left out of the rates.", "The top has a moment, but r²SCAN+rVV10 would make the whole slab a magnet. So that method ran without spin, and its energy includes rev-vdW-DF2's change with spin, of -0.04 eV."]}, "run_times": ["a search for a fragment's poses with the learned potential PET-MAD (133 atoms): 1,696 s on 16 vCPUs (AMD EPYC).", "a search for a step's saddles with the learned potential PET-MAD (133 atoms): 3,777 s on 16 vCPUs (AMD EPYC).", "rev-vdW-DF2 search for a saddle and its ends in our DFT code, with the learned potential PET-MAD choosing the steps, 2 runs (133 atoms): 1,021 to 18,453 s each on 16 vCPUs (AMD EPYC).", "rev-vdW-DF2 relaxation of a slab in our DFT code (112 atoms): 90 s on 16 vCPUs (AMD EPYC).", "rev-vdW-DF2 single point on a slab in our DFT code, with a search for lower electronic states, 4 runs (112 to 133 atoms): 39 to 1,144 s each on 16 vCPUs (AMD EPYC, Intel Xeon).", "r²SCAN+rVV10 single point on a slab in our DFT code, with a search for lower electronic states, 2 runs (112 to 133 atoms): 229 to 389 s each on 16 vCPUs (AMD EPYC, Intel Xeon).", "optB88-vdW single point on a slab in our DFT code, with a search for lower electronic states, 2 runs (112 to 133 atoms): 59 to 1,609 s each on 16 vCPUs (AMD EPYC).", "RPBE single point on a slab in our DFT code, with a search for lower electronic states, 2 runs (112 to 133 atoms): 37 to 1,416 s each on 16 vCPUs (AMD EPYC).", "searches for saddles and their ends with a learned potential, and not DFT (133 atoms): 42 s on one shared H100.", "rev-vdW-DF2 force constants of an adsorbate by finite differences in our DFT code, 4 runs (133 atoms): 1,261 to 2,876 s each on 16 vCPUs (AMD EPYC, Intel Xeon)."]}